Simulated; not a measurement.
{"formula": "Co2RhAl8", "space_group": "Immm", "property": "Bader charges", "method": {"name": "r²SCAN, with Bader's analysis of the density", "program": "our DFT code", "known_error": "In our tests on over 100 crystals, our DFT code's and VASP's mean charges of an element differed by 0.01 e in the median, and by about 0.3 e at most, in perchlorates, where our DFT code's match a calculation with all the electrons."}, "notes": ["Sites are numbered by element in the order of the structure's list, and are given only where an element's atoms differ by 0.05 e or more.", "A Bader charge is not an oxidation state: in a salt it's usually smaller, and in an alloy it also counts how the atoms share the space.", "Our own script averages the atoms' charges, and gives any maximum of the density on a bond between two like atoms of a non-metal or metalloid to those atoms.", "Electrons between the atoms, as in an electride, count as an atom's unless the density has a maximum there.", "The remaining notes are on the crystal's structure and ground state.", "r²SCAN puts the magnetic metals Cr, Fe and Co too low in energy beside many of their compounds, so one that has been made can seem unstable, most of all where that element is among its competing phases."], "values": {"mean_charges_e": {"Co": -3.77, "Rh": -3.65, "Al": 1.4}, "charges_of_unlike_sites_e": {"Al1": 1.2, "Al2": 1.34, "Al3": 1.53}, "mean_basin_volumes_Å3": {"Co": 27.0, "Rh": 29.6, "Al": 8.5}}, "structure": {"cell": {"a": 3.907, "b": 6.737, "c": 11.528}, "sites": [["Co", "4i", 0, 0, 0.3114], ["Rh", "2a", 0, 0, 0], ["Al", "4h", 0, 0.1904, 0.5], ["Al", "4j", 0.5, 0, 0.1507], ["Al", "8l", 0, 0.2821, 0.163]], "relaxed_in": "r²SCAN", "starting_structure": "a calculated one from the Alexandria database"}, "ground_state": {"method": "r²SCAN", "program": "our DFT code", "energy_above_hull_meV_per_atom": 87, "magnetic_order": "none"}, "run_times": {"this_property": ["Our DFT code, r²SCAN single point with Bader charges (11 atoms, 540 k-points): 69 s on 4 vCPUs (Intel Xeon)."]}}